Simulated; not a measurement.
{"formula": "Na3PaNp2Te6", "space_group": "C2/m", "property": "Bader charges", "method": {"name": "r²SCAN+rVV10, with Bader's analysis of the density", "program": "our DFT code", "known_error": "In our tests on over 100 crystals, our DFT code's and VASP's mean charges of an element differed by 0.01 e in the median, and by about 0.3 e at most, in perchlorates, where our DFT code's match a calculation with all the electrons."}, "notes": ["A Bader charge is not an oxidation state: in a salt it's usually smaller, and in an alloy it also counts how the atoms share the space.", "Our own script averages the atoms' charges, and gives any maximum of the density on a bond between two like atoms of a non-metal or metalloid to those atoms.", "Electrons between the atoms, as in an electride, count as an atom's unless the density has a maximum there.", "The values leave out spin–orbit coupling.", "The remaining notes are on the crystal's structure and ground state.", "Few compounds of Pa have been made, so a missing competing phase is likelier than usual.", "A partly filled 5f shell has several states in r²SCAN, and a calculation can end in one that is up to 0.1 eV per atom above the lowest, with another gap and another ranking of the magnetic orders. In our tests, r²SCAN's volumes for metals with moments on uranium, plutonium or americium ran from 6% too small to 15% too large.", "The ground state's moments on protactinium and neptunium are the spins alone, without the orbital moments that spin–orbit coupling brings. The real moments on protactinium and neptunium, and their order, may be quite different, and in many such metals they vanish.", "DFT can miss strong correlation in the 5f bands of protactinium and neptunium, so the real states at the Fermi level may be quite different.", "r²SCAN+rVV10 can give a metal moments that are too large, or that the real one lacks, and can choose the wrong order."], "structure": {"cell": {"a": 7.765, "b": 13.39, "c": 7.892, "beta": 108.93}, "sites": [["Na", "2a", 0, 0, 0], ["Na", "4g", 0, 0.3328, 0], ["Pa", "2d", 0, 0.5, 0.5], ["Np", "4h", 0, 0.168, 0.5], ["Te", "4i", 0.2503, 0, 0.7422], ["Te", "8j", 0.247, 0.3351, 0.7435]], "relaxed_in": "r²SCAN+rVV10", "starting_structure": "a calculated one from the Alexandria database"}, "values": {"mean_charges_e": {"Na": 0.85, "Pa": 1.83, "Np": 1.61, "Te": -1.27}, "mean_basin_volumes_Å3": {"Na": 10.1, "Pa": 24.2, "Np": 24.1, "Te": 47.6}}, "ground_state": {"method": "r²SCAN+rVV10", "program": "our DFT code", "energy_above_hull_meV_per_atom": 10, "magnetic_order": "ferromagnetic"}, "run_times": {"this_property": ["Our DFT code, r²SCAN+rVV10 single point with Bader charges (12 atoms, 288 k-points, spin-polarised): 3.9 min on 16 vCPUs (AMD EPYC)."]}}